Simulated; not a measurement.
{"series": "Core levels of the products of the adsorption of SF4 on bare oxides", "what_changes": "the oxide", "about": "These values are gathered from the members' own records, and the series may have further members that aren't given here. A pair of members is compared in the methods that have both. The methods disagree on it if two put it in opposite orders, each by more than any stated margin, and it's otherwise too close to tell if one is within that margin. Signs are counted likewise. A percentage is null where the mean size is within the margin. Agreement between methods doesn't show that they're right.", "quantities": [{"quantity": "S 2p3/2 binding energy from the clean face's vacuum level, in eV", "methods_and_checks": ["Plane-wave PAW DFT in VASP 6.6.1, as the difference of total energies with and without a core hole, corrected on a surface for the hole's periodic images. Each functional takes the same structure, which r²SCAN+rVV10 in our DFT code relaxed, mostly from a learned potential's proposal. Each element's binding energies are tied to one measured line, so the functionals' agreement on their size shows little, and it's their changes between members that test them. The runs have a frozen core, and on our test molecules r²SCAN's 2p shifts of Al, Si, P and S were on average 6 to 7% larger than all-electron PySCF's, by up to 0.6 eV, and some metals' were off by as large a share or more. A small shift whose initial- and final-state parts nearly cancel can be off by a larger one. A member with unlike atoms of an element gives the sort that its note names. Unless the quantity names an element, that atom can be of another element from one member to the next, as the one that binds comes first. Outside metals each face has its own zero, its vacuum level, so a change of binding energy between faces includes that of their potentials, and spectra wouldn't show it as it stands. Members can differ in their site and coverage, and their own records have the known errors."], "members": [{"member": "bare α-Al₂O₃(0001)", "note": "2p3/2 of S in F3S, bonded to 3 F, and to O of the surface; its own record has a doubt; its sort is unchecked against measurements. Its energy was slow to settle, probably as electrons drifted into a level that the hole pulls down, so every functional's value may include some or all of that transfer. Its values, but for PBEsol's, are from a second start, which stops sooner, with less transfer of electrons, and where a transfer is real the first may be the better.", "r²SCAN": 174.97, "HSE06": 175.54, "PBEsol": 174.54}, {"member": "bare monoclinic ZrO₂(-111)", "note": "2p3/2 of S in F3S, bonded to 3 F, and to O of the surface; its own record has a doubt; its sort is unchecked against measurements. Its energy was slow to settle, probably as electrons drifted into a level that the hole pulls down, so every functional's value may include some or all of that transfer.", "r²SCAN": 174.45, "HSE06": 174.96, "PBEsol": 174.09}, {"member": "bare monoclinic HfO₂(-111)", "note": "2p3/2 of S in F3S, bonded to 3 F, and to O of the surface; its own record has a doubt; its sort is unchecked against measurements. Its energy was slow to settle, probably as electrons drifted into a level that the hole pulls down, so every functional's value may include some or all of that transfer.", "r²SCAN": 174.6, "HSE06": 175.11, "PBEsol": 174.23}], "agreement": {"margin": 0.1, "all methods": {"on_each_member's_sign": {"agree": 3, "disagree": 0}, "on_each_pair's_order": {"agree": 3, "disagree": 0}}, "HSE06 against r²SCAN": {"on_each_member's_sign": {"agree": 3, "disagree": 0}, "on_each_pair's_order": {"agree": 3, "disagree": 0}, "mean_difference": 0.53, "mean_absolute_difference_as_percent_of_the_mean_size": 0.3, "mean_absolute_difference_in_changes_between_members_as_percent_of_their_mean_size": 11.5}, "PBEsol against r²SCAN": {"on_each_member's_sign": {"agree": 3, "disagree": 0}, "on_each_pair's_order": {"agree": 3, "disagree": 0}, "mean_difference": -0.387, "mean_absolute_difference_as_percent_of_the_mean_size": 0.2, "mean_absolute_difference_in_changes_between_members_as_percent_of_their_mean_size": 13.5}}}, {"quantity": "shift from free SF4's S bonded to 4 F, in eV", "methods_and_checks": ["Plane-wave PAW DFT in VASP 6.6.1, as the difference of total energies with and without a core hole, corrected on a surface for the hole's periodic images. Each functional takes the same structure, which r²SCAN+rVV10 in our DFT code relaxed, mostly from a learned potential's proposal. Each element's binding energies are tied to one measured line, so the functionals' agreement on their size shows little, and it's their changes between members that test them. The runs have a frozen core, and on our test molecules r²SCAN's 2p shifts of Al, Si, P and S were on average 6 to 7% larger than all-electron PySCF's, by up to 0.6 eV, and some metals' were off by as large a share or more. A small shift whose initial- and final-state parts nearly cancel can be off by a larger one. A member with unlike atoms of an element gives the sort that its note names. Unless the quantity names an element, that atom can be of another element from one member to the next, as the one that binds comes first. Outside metals each face has its own zero, its vacuum level, so a change of binding energy between faces includes that of their potentials, and spectra wouldn't show it as it stands. Members can differ in their site and coverage, and their own records have the known errors."], "members": [{"member": "bare α-Al₂O₃(0001)", "note": "2p3/2 of S in F3S, bonded to 3 F, and to O of the surface; counted from free SF4's S bonded to 4 F; its own record has a doubt; its sort is unchecked against measurements. Its energy was slow to settle, probably as electrons drifted into a level that the hole pulls down, so every functional's value may include some or all of that transfer. Its values, but for PBEsol's, are from a second start, which stops sooner, with less transfer of electrons, and where a transfer is real the first may be the better.", "r²SCAN": -2.44, "HSE06": -2.22, "PBEsol": -2.51}, {"member": "bare monoclinic ZrO₂(-111)", "note": "2p3/2 of S in F3S, bonded to 3 F, and to O of the surface; counted from free SF4's S bonded to 4 F; its own record has a doubt; its sort is unchecked against measurements. Its energy was slow to settle, probably as electrons drifted into a level that the hole pulls down, so every functional's value may include some or all of that transfer.", "r²SCAN": -2.95, "HSE06": -2.79, "PBEsol": -2.96}, {"member": "bare monoclinic HfO₂(-111)", "note": "2p3/2 of S in F3S, bonded to 3 F, and to O of the surface; counted from free SF4's S bonded to 4 F; its own record has a doubt; its sort is unchecked against measurements. Its energy was slow to settle, probably as electrons drifted into a level that the hole pulls down, so every functional's value may include some or all of that transfer.", "r²SCAN": -2.81, "HSE06": -2.65, "PBEsol": -2.82}], "agreement": {"margin": 0.1, "all methods": {"on_each_member's_sign": {"agree": 3, "disagree": 0}, "on_each_pair's_order": {"agree": 3, "disagree": 0}}, "HSE06 against r²SCAN": {"on_each_member's_sign": {"agree": 3, "disagree": 0}, "on_each_pair's_order": {"agree": 3, "disagree": 0}, "mean_difference": 0.18, "mean_absolute_difference_as_percent_of_the_mean_size": 6.6, "mean_absolute_difference_in_changes_between_members_as_percent_of_their_mean_size": 11.8}, "PBEsol against r²SCAN": {"on_each_member's_sign": {"agree": 3, "disagree": 0}, "on_each_pair's_order": {"agree": 3, "disagree": 0}, "mean_difference": -0.03, "mean_absolute_difference_as_percent_of_the_mean_size": 1.1, "mean_absolute_difference_in_changes_between_members_as_percent_of_their_mean_size": 11.8}}}, {"quantity": "F 1s binding energy from the clean face's vacuum level, in eV", "methods_and_checks": ["Plane-wave PAW DFT in VASP 6.6.1, as the difference of total energies with and without a core hole, corrected on a surface for the hole's periodic images. Each functional takes the same structure, which r²SCAN+rVV10 in our DFT code relaxed, mostly from a learned potential's proposal. Each element's binding energies are tied to one measured line, so the functionals' agreement on their size shows little, and it's their changes between members that test them. The runs have a frozen core, and on our test molecules r²SCAN's 2p shifts of Al, Si, P and S were on average 6 to 7% larger than all-electron PySCF's, by up to 0.6 eV, and some metals' were off by as large a share or more. A small shift whose initial- and final-state parts nearly cancel can be off by a larger one. A member with unlike atoms of an element gives the sort that its note names. Unless the quantity names an element, that atom can be of another element from one member to the next, as the one that binds comes first. Outside metals each face has its own zero, its vacuum level, so a change of binding energy between faces includes that of their potentials, and spectra wouldn't show it as it stands. Members can differ in their site and coverage, and their own records have the known errors."], "members": [{"member": "bare α-Al₂O₃(0001)", "note": "1s of F, bonded to Al of the surface; its sort is unchecked against measurements", "r²SCAN": 689.49, "HSE06": 689.4, "PBEsol": 689.53}, {"member": "bare monoclinic ZrO₂(-111)", "note": "1s of F, bonded to Zr of the surface; its sort is unchecked against measurements", "r²SCAN": 689.1, "HSE06": 689.04, "PBEsol": 689.13}, {"member": "bare monoclinic HfO₂(-111)", "note": "1s of F, bonded to Hf of the surface; its sort is unchecked against measurements", "r²SCAN": 689.34, "HSE06": 689.26, "PBEsol": 689.36}], "agreement": {"margin": 0.1, "all methods": {"on_each_member's_sign": {"agree": 3, "disagree": 0}, "on_each_pair's_order": {"agree": 3, "disagree": 0}}, "HSE06 against r²SCAN": {"on_each_member's_sign": {"agree": 3, "disagree": 0}, "on_each_pair's_order": {"agree": 3, "disagree": 0}, "mean_difference": -0.0767, "mean_absolute_difference_as_percent_of_the_mean_size": 0.0, "mean_absolute_difference_in_changes_between_members_as_percent_of_their_mean_size": 7.7}, "PBEsol against r²SCAN": {"on_each_member's_sign": {"agree": 3, "disagree": 0}, "on_each_pair's_order": {"agree": 3, "disagree": 0}, "mean_difference": 0.03, "mean_absolute_difference_as_percent_of_the_mean_size": 0.0, "mean_absolute_difference_in_changes_between_members_as_percent_of_their_mean_size": 5.1}}}, {"quantity": "shift from free SF4's F bonded to S, in eV", "methods_and_checks": ["Plane-wave PAW DFT in VASP 6.6.1, as the difference of total energies with and without a core hole, corrected on a surface for the hole's periodic images. Each functional takes the same structure, which r²SCAN+rVV10 in our DFT code relaxed, mostly from a learned potential's proposal. Each element's binding energies are tied to one measured line, so the functionals' agreement on their size shows little, and it's their changes between members that test them. The runs have a frozen core, and on our test molecules r²SCAN's 2p shifts of Al, Si, P and S were on average 6 to 7% larger than all-electron PySCF's, by up to 0.6 eV, and some metals' were off by as large a share or more. A small shift whose initial- and final-state parts nearly cancel can be off by a larger one. A member with unlike atoms of an element gives the sort that its note names. Unless the quantity names an element, that atom can be of another element from one member to the next, as the one that binds comes first. Outside metals each face has its own zero, its vacuum level, so a change of binding energy between faces includes that of their potentials, and spectra wouldn't show it as it stands. Members can differ in their site and coverage, and their own records have the known errors."], "members": [{"member": "bare α-Al₂O₃(0001)", "note": "1s of F, bonded to Al of the surface; counted from free SF4's F bonded to S (the mean of 4 such atoms, at 693.94 eV in r²SCAN, which lie from 692.80 to 695.08); its sort is unchecked against measurements", "r²SCAN": -4.45, "HSE06": -4.52, "PBEsol": -4.35}, {"member": "bare monoclinic ZrO₂(-111)", "note": "1s of F, bonded to Zr of the surface; counted from free SF4's F bonded to S (the mean of 4 such atoms, at 693.94 eV in r²SCAN, which lie from 692.80 to 695.08); its sort is unchecked against measurements", "r²SCAN": -4.84, "HSE06": -4.88, "PBEsol": -4.76}, {"member": "bare monoclinic HfO₂(-111)", "note": "1s of F, bonded to Hf of the surface; counted from free SF4's F bonded to S (the mean of 4 such atoms, at 693.94 eV in r²SCAN, which lie from 692.80 to 695.08); its sort is unchecked against measurements", "r²SCAN": -4.6, "HSE06": -4.66, "PBEsol": -4.52}], "agreement": {"margin": 0.1, "all methods": {"on_each_member's_sign": {"agree": 3, "disagree": 0}, "on_each_pair's_order": {"agree": 3, "disagree": 0}}, "HSE06 against r²SCAN": {"on_each_member's_sign": {"agree": 3, "disagree": 0}, "on_each_pair's_order": {"agree": 3, "disagree": 0}, "mean_difference": -0.0567, "mean_absolute_difference_as_percent_of_the_mean_size": 1.2, "mean_absolute_difference_in_changes_between_members_as_percent_of_their_mean_size": 7.7}, "PBEsol against r²SCAN": {"on_each_member's_sign": {"agree": 3, "disagree": 0}, "on_each_pair's_order": {"agree": 3, "disagree": 0}, "mean_difference": 0.0867, "mean_absolute_difference_as_percent_of_the_mean_size": 1.9, "mean_absolute_difference_in_changes_between_members_as_percent_of_their_mean_size": 5.1}}}, {"quantity": "shift from the substrate's own line, of a surface atom that the species has changed, in eV", "methods_and_checks": ["Plane-wave PAW DFT in VASP 6.6.1, as the difference of total energies with and without a core hole, corrected on a surface for the hole's periodic images. Each functional takes the same structure, which r²SCAN+rVV10 in our DFT code relaxed, mostly from a learned potential's proposal. Each element's binding energies are tied to one measured line, so the functionals' agreement on their size shows little, and it's their changes between members that test them. The runs have a frozen core, and on our test molecules r²SCAN's 2p shifts of Al, Si, P and S were on average 6 to 7% larger than all-electron PySCF's, by up to 0.6 eV, and some metals' were off by as large a share or more. A small shift whose initial- and final-state parts nearly cancel can be off by a larger one. A member with unlike atoms of an element gives the sort that its note names. Unless the quantity names an element, that atom can be of another element from one member to the next, as the one that binds comes first. Outside metals each face has its own zero, its vacuum level, so a change of binding energy between faces includes that of their potentials, and spectra wouldn't show it as it stands. Members can differ in their site and coverage, and their own records have the known errors."], "members": [{"member": "bare α-Al₂O₃(0001)", "note": "1s of surface O bonded to 3 Al, and to S of the species; its sort is unchecked against measurements", "r²SCAN": 0.49, "HSE06": 0.52, "PBEsol": 0.5}, {"member": "bare monoclinic ZrO₂(-111)", "note": "3d5/2 of surface Zr bonded to 6 O, and to F of the species; its sort is unchecked against measurements", "r²SCAN": 0.08, "HSE06": 0.09, "PBEsol": 0.09}, {"member": "bare monoclinic HfO₂(-111)", "note": "4f7/2 of surface Hf bonded to 6 O, and to F of the species; its sort is unchecked against measurements", "r²SCAN": 0.12, "HSE06": 0.14, "PBEsol": 0.13}], "agreement": {"margin": 0.1, "all methods": {"on_each_member's_sign": {"agree": 2, "disagree": 0, "too_close_to_tell": 1}, "on_each_pair's_order": {"agree": 2, "disagree": 0, "too_close_to_tell": 1}}, "HSE06 against r²SCAN": {"on_each_member's_sign": {"agree": 2, "disagree": 0, "too_close_to_tell": 1}, "on_each_pair's_order": {"agree": 2, "disagree": 0, "too_close_to_tell": 1}, "mean_difference": 0.02, "mean_absolute_difference_as_percent_of_the_mean_size": 8.7, "mean_absolute_difference_in_changes_between_members_as_percent_of_their_mean_size": 4.9}, "PBEsol against r²SCAN": {"on_each_member's_sign": {"agree": 2, "disagree": 0, "too_close_to_tell": 1}, "on_each_pair's_order": {"agree": 2, "disagree": 0, "too_close_to_tell": 1}, "mean_difference": 0.01, "mean_absolute_difference_as_percent_of_the_mean_size": 4.3, "mean_absolute_difference_in_changes_between_members_as_percent_of_their_mean_size": 0.0}}}]}